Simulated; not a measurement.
{"formula": "V2O3", "space_group": "R-3c", "property": "the elastic constants, and the bulk, shear and Young's moduli", "method": {"name": "small strains, starting from the crystal as relaxed in r²SCAN", "program": "VASP 6.6.1", "run_in": "r²SCAN", "as_run": ["VASP strained the relaxed crystal, in r²SCAN."], "in_general": "The cell is strained slightly along each independent direction, its atoms are relaxed, and the elastic constants are read from the stresses, in the ground state's own method and magnetic order. The moduli are Hill's means for a dense polycrystal at 0 K. They say how a perfect crystal gives at first, and nothing of when it yields or breaks. Our DFT code, VASP or ABINIT gives the forces and stresses, and our own scripts fit the constants to them. Outside our DFT code they also relax the atoms, and they correct VASP's stress for its cutoff.", "caveats": ["The ground state's runs didn't search the filling of the open d or f shell, so a state of lower energy, perhaps with a gap, may have been missed."]}, "notes": ["VASP strained the relaxed crystal, in r²SCAN."], "values": {"bulk_modulus_in_GPa": null, "shear_modulus_in_GPa": null, "Young's_modulus_in_GPa": null}, "structure": {"cell": {"a": 4.962, "c": 13.952}, "sites": [["V", "12c", 0, 0, 0.1537], ["O", "18e", 0.3121, 0, 0.25]], "relaxed_in": "r²SCAN", "starting_structure": "a measured one from the Crystallography Open Database"}, "notes_on_the_results": {"notes": ["Stiffness: no result. A strained cell's calculation didn't finish."]}, "run_times": {"this_calculation": ["The learned potential PET-OMat, finite-difference Hessian to precondition DFT's relaxation, 5 runs (20 atoms): 12 to 13 s each on 4 vCPUs (AMD EPYC), summing to 63 s.", "VASP, r²SCAN relaxation in a fixed cell for the elastic constants, 4 runs (20 atoms, 880 k-points, spin-polarised): from 2.7 h to 3.9 h (both of those: 5 steps) on 32 vCPUs, summing to 13 h.", "VASP, r²SCAN relaxation in a fixed cell for the elastic constants, unfinished (20 atoms, 880 k-points, spin-polarised): 10 h on 32 vCPUs (AMD EPYC).", "Together these used 751 vCPU-hours."]}}